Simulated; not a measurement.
{"formula": "Sc3IrCu", "space_group": "Cmcm", "property": "electric field gradients and quadrupole couplings", "method": {"name": "r²SCAN", "program": "dft", "known_error": "These runs use's own PAW data, which differ from the ground state's."}, "notes": ["The gradients are for atoms at rest. Vzz is the tensor's principal value of largest size. A coupling is the size of eQVzz/h, for the isotope's tabulated quadrupole moment Q (Stone, IAEA, INDC(NDS)-0833, 2021). A site's number counts its element's sites in the structure's order.", "Spin–orbit coupling is left out, which can move the gradients at and beside Ir. In our tests it moved some heavy elements' by next to nothing, and Bi's in Bi₂Se₃ by over half."], "caution": "Some of these results are doubtful; see the notes after them.", "structure": {"cell": {"a": 4.56, "b": 17.98, "c": 4.56}, "sites": [["Sc", "4c", 0, 0.0734, 0.25], ["Sc", "4c", 0, 0.2502, 0.25], ["Sc", "4c", 0, 0.4273, 0.25], ["Ir", "4c", 0, 0.6578, 0.25], ["Cu", "4c", 0, 0.8392, 0.25]], "relaxed_in": "r²SCAN", "starting_structure": "a calculated one from the Alexandria database"}, "values": {"sites": {"Sc1": {"Vzz_1e21_V_per_m2": 1.56, "asymmetry": 0.06, "isotope": "45Sc", "quadrupole_coupling_size_MHz": 8.28, "highest_NQR_line_MHz": 1.77}, "Sc2": {"Vzz_1e21_V_per_m2": -0.06, "asymmetry": 0.99, "isotope": "45Sc", "quadrupole_coupling_size_MHz": 0.333, "highest_NQR_line_MHz": 0.064}, "Sc3": {"Vzz_1e21_V_per_m2": -1.18, "asymmetry": 0.77, "isotope": "45Sc", "quadrupole_coupling_size_MHz": 6.3, "highest_NQR_line_MHz": 1.27}, "Ir": {"Vzz_1e21_V_per_m2": 0.77, "asymmetry": 0.45, "Vzz_axis": "along b", "isotope": "191Ir", "quadrupole_coupling_size_MHz": 15.1, "highest_NQR_line_MHz": 7.83}, "Cu": {"Vzz_1e21_V_per_m2": 0.27, "asymmetry": 0.3, "isotope": "63Cu", "quadrupole_coupling_size_MHz": 1.45, "highest_NQR_line_MHz": 0.738}}}, "ground_state": {"method": "r²SCAN", "program": "dft", "energy_above_hull_meV_per_atom": 57, "magnetic_order": "none"}, "notes_on_the_results": {"notes": ["At Ir, a coarser mesh of k-points changes the gradient by 7%.", "By Löwdin's projections in the DFT code, Ir's d orbitals hold 8.15 electrons, and dxy + dx²−y² − (dxz + dyz)/2 − dz² is −0.02, with z along the axis of Vzz. These counts move charge from anions to cations, so they compare only between sites with like neighbours, and to about 0.03 electron. A positive imbalance makes Vzz more positive, but uneven p orbitals, which aren't counted, often outweigh it.", "The gradient at Ir is less sure than the known error says.", "At Sc1, Sc2, Sc3 and Cu, a coarser mesh of k-points may change the gradient by up to a quarter, or by 0.04 × 10²¹ V/m² where it is small.", "Where the asymmetry is near 1, Vzz's sign and axis say little."]}, "run_times": {"this_property": ["r²SCAN single point with electric field gradients (10 atoms, 2,160 k-points): 3.5 min on 4 vCPUs (Intel Xeon).", "r²SCAN single point with electric field gradients on a coarser k-mesh as a check (10 atoms, 1,008 k-points): 57 s on 4 vCPUs (Intel Xeon).", "r²SCAN single point (10 atoms, 448 k-points): 51 s on 4 vCPUs (AMD EPYC).", "Together these used 21 vCPU-minutes."]}}